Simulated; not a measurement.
{"formula": "YSc5S6", "space_group": "C2/m", "property": "electric field gradients and quadrupole couplings", "method": {"name": "r²SCAN", "program": "dft", "known_error": "In our tests on 74 crystals, 83 quadrupole couplings of various elements lay typically 10% from the measured ones, and within 25% four times in five, though small ones can be far off."}, "notes": ["The gradients are for atoms at rest. Vzz is the tensor's principal value of largest size. A coupling is the size of eQVzz/h, for the isotope's tabulated quadrupole moment Q (Stone, IAEA, INDC(NDS)-0833, 2021). A site's number counts its element's sites in the structure's order."], "caution": "Some of these results are doubtful; see the notes after them.", "structure": {"cell": {"a": 6.453, "b": 11.167, "c": 6.453, "beta": 109.48}, "sites": [["Y", "2a", 0, 0, 0], ["Sc", "2d", 0, 0.5, 0.5], ["Sc", "4g", 0, 0.3348, 0], ["Sc", "4h", 0, 0.1622, 0.5], ["S", "4i", 0.2577, 0, 0.7457], ["S", "8j", 0.2433, 0.3283, 0.7439]], "relaxed_in": "r²SCAN", "starting_structure": "a calculated one from the Alexandria database"}, "values": {"sites": {"Y": {"Vzz_1e21_V_per_m2": -0.26, "asymmetry": 0.29}, "Sc1": {"Vzz_1e21_V_per_m2": -1.25, "asymmetry": 0.08, "Vzz_axis": "towards a neighbouring S", "isotope": "45Sc", "quadrupole_coupling_size_MHz": 6.67, "highest_NQR_line_MHz": 1.43}, "Sc2": {"Vzz_1e21_V_per_m2": 0.1, "asymmetry": 0.81, "Vzz_axis": "towards a neighbouring S", "isotope": "45Sc", "quadrupole_coupling_size_MHz": 0.55, "highest_NQR_line_MHz": 0.11}, "Sc3": {"Vzz_1e21_V_per_m2": 0.66, "asymmetry": 0.01, "Vzz_axis": "towards a neighbouring S", "isotope": "45Sc", "quadrupole_coupling_size_MHz": 3.51, "highest_NQR_line_MHz": 0.753}, "S1": {"Vzz_1e21_V_per_m2": -0.72, "asymmetry": 0.71, "isotope": "33S", "quadrupole_coupling_size_MHz": 1.21, "highest_NQR_line_MHz": 0.655}, "S2": {"Vzz_1e21_V_per_m2": -0.92, "asymmetry": 0.26, "isotope": "33S", "quadrupole_coupling_size_MHz": 1.54, "highest_NQR_line_MHz": 0.778}}}, "ground_state": {"method": "r²SCAN", "program": "dft", "energy_above_hull_meV_per_atom": 25, "magnetic_order": "none"}, "notes_on_the_results": {"notes": ["At Sc2, a coarser mesh of k-points changes the gradient by 22%.", "At Y, S1 and S2, a coarser mesh of k-points may change the gradient by up to a quarter, or by 0.04 × 10²¹ V/m² where it is small.", "Where the asymmetry is near 1, Vzz's sign and axis say little."]}, "run_times": {"this_property": ["r²SCAN single point with electric field gradients, 2 runs (12 atoms): 13 s (8×8×8 k-mesh) and 19 s (864 k-points) on 16 vCPUs (AMD EPYC)."]}}